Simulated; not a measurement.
{"formula": "Y2O3", "space_group": "Ia-3", "property": "relaxed structure and formation energy", "method": {"name": "r²SCAN", "program": "our DFT code", "known_error": "On oxides and halides in our tests, it missed measured formation enthalpies by 0.07 eV per atom and volumes by 1% on average. Its competing phases and elements may have used one too. Put on one zero, their energies agreed within 0.13 meV per atom in nine of ten, but about one magnetic run in fifty ended in another state."}, "notes": ["A learned potential took the relaxation's first steps, and DFT finished it. No distortion of lower symmetry was looked for, except any that an order of spins or orbitals brings, so the crystal may be unstable against one.", "The hull is built from a list of measured and predicted phases of these elements, in the same method. Most of those were relaxed by a learned potential and then loosely by DFT, which in a few left the potential's cell as it was.", "In our tests the cohesive energies of 22 transition metals missed by 0.4 eV per atom on average, and a compound carries its elements' errors in proportion.", "A label such as Y1 counts that element's sites, in the structure's order.", "The formation energy is relative to hcp Y (ferromagnetic in r²SCAN, unlike the real metal; the moments lower that metal by about 40 meV per Y atom) and O₂ molecules.", "The gap in r²SCAN is typically 20 to 30% too narrow, by our tests."], "structure": {"cell": {"a": 10.61}, "sites": [["Y", "8a", 0, 0, 0], ["Y", "24d", 0.2826, 0, 0.25], ["O", "48e", 0.0983, 0.1408, 0.6299]], "relaxed_in": "r²SCAN", "before_relaxation": {"source": "a measured one from the Crystallography Open Database", "space_group": "Ia-3", "cell": {"a": 10.604}, "sites": [["Y", "8a", 0, 0, 0], ["Y", "24d", 0.2824, 0, 0.25], ["O", "48e", 0.0985, 0.1405, 0.6306]]}}, "values": {"formation_energy_eV_per_atom": -3.871, "energy_above_hull_meV_per_atom": 0, "cohesive_energy_eV_per_atom": 7.22, "band_gap_eV": 4.67, "gap_is_direct": false, "least_direct_gap_eV": 4.7, "density_g_per_cm3": 5.02, "volume_Å3_per_atom": 14.93, "magnetic_order": "none", "dimensions_of_bonding": 3, "is_polar": false, "nearest_neighbours_Å": {"Y–O": 2.25}, "neighbours": {"Y1": "6 O at 2.28 Å [YO₆ octahedron, angles 80 to 100°]", "Y2": "6 O (2 at 2.25, 2 at 2.27 and 2 at 2.33 Å)", "O": "4 Y at 2.25 to 2.33 Å"}, "shortest_distances_of_other_pairs_Å": {"Y–Y": 3.52}, "lowest_mixture_of_other_formulas": [{"formula": "Y7O12", "space_group": "R-3", "share_of_atoms": 0.76, "formation_energy_eV_per_atom": -3.424, "structure_is_by_analogy": true}, {"formula": "YO", "space_group": "P6_3/mmc", "share_of_atoms": 0.24, "formation_energy_eV_per_atom": -2.989, "structure_is_from": "the Materials Project"}], "energy_above_that_mixture_meV_per_atom": -552}, "measured": ["Measured at 295 K: a = 10.604 Å (Ferreira et al., Journal of Synchrotron Radiation, 2005; COD 1513300). The relaxed volume is 0.2% larger. In the measured cell, the relaxed fractional coordinates put every atom within 0.01 Å of its measured place.", "The measured enthalpy of formation is −3.949 eV per atom, at room temperature, taken here to be of the form with space group Ia-3 (quoted by Friedrich et al., arXiv:1811.08952, 2018).", "The measured cohesive energy is 7.21 eV per atom, with the zero-point motion left in, extrapolated to 0 K, from enthalpies of formation and atomisation (assessed by Santana et al., arXiv:1608.06321, 2016).", "The measured optical gap is 5.61 eV, at an unstated temperature, from a Tauc plot, on a polycrystal, taken here to be of the form with space group Ia-3 (Yang et al., Journal of Advanced Ceramics, 2022).", "Another published value of the optical gap is 5.9 eV, at an unstated temperature, by optical absorption, on a polycrystalline film, taken here to be of the form with space group Ia-3 (Liang et al., arXiv:2003.10096, 2020).", "The measured bulk modulus is 149.5 GPa, at room temperature, by Brillouin spectroscopy, on a single crystal (Palko et al., 2001).", "The measured isotropic shear modulus is 66.3 GPa, at room temperature, from the elastic constants, on a single crystal (Palko et al., 2001).", "The measured isotropic Young's modulus is 173 GPa, at room temperature, by Brillouin spectroscopy, on a single crystal (Palko et al., 2001).", "The measured isotropic Poisson's ratio is 0.307, at room temperature, by Brillouin spectroscopy, on a single crystal (Palko et al., 2001).", "The measured hardness is 7.1 GPa, a Vickers hardness, under 9.8 N, by microindentation, on a dense polycrystal with 0.02 wt.% CaO (Yin et al., Materials, 2021).", "The measured longitudinal speed of sound is 6.88 km/s, at room temperature, by a pulse-echo method, on a polycrystal (Albayrak, thesis, 2009).", "The measured transverse speed of sound is 3.67 km/s, at room temperature, by a pulse-echo method, on a polycrystal (Albayrak, thesis, 2009).", "The measured heat capacity is 20.5 J/(K·mol of atoms), at 298 K (quoted by the CRC Handbook of Chemistry and Physics, 2000).", "The measured standard entropy is 19.82 J/(K·mol of atoms), at 298 K (quoted by the CRC Handbook of Chemistry and Physics, 2000).", "The measured mean linear thermal expansion is 8.1 × 10⁻⁶/K, from 298 to 1,273 K, by interferometry, on a high-purity sample (Wilfong et al., Bureau of Mines Report of Investigations 6180, 1962).", "The measured thermal conductivity of the lattice is 14.8 W/(m K), with 0.02 wt.% of CaO added, at room temperature, from laser-flash thermal diffusivity, on a transparent ceramic (Yin et al., Materials, 2021).", "The measured highest Raman-active phonon that isn't an LO mode is 592 cm⁻¹, at room temperature, by Raman scattering, on a powder (Abrashev et al., Journal of Applied Physics, 2014).", "The measured refractive index is about 1.89, for light of 1,060 nm, at room temperature, on a polycrystal (quoted by Kaminskii et al., Laser Physics Letters, 2008).", "The measured elastic constants are C₁₁ = 223.6 GPa, C₁₂ = 112.4 GPa and C₄₄ = 74.6 GPa, at room temperature, by Brillouin spectroscopy, on a single crystal (Palko et al., 2001).", "A measured enthalpy of formation is usually for about 298 K, and from the elements in their standard states. It includes zero-point motion and the heat that the compound and its elements take up from 0 K, which a calculated formation energy leaves out.", "A measured cohesive energy includes spin–orbit coupling, which usually lowers it, and which matters only with heavier elements. Zero-point motion, which a calculated one leaves out, lowers it too, unless that has been taken out.", "Measured: band gap 5.6 eV (approximate).", "Measured: band gap 5.8 eV.", "Measured: band gap 5.6 eV (approximate value).", "Measured: cohesive energy 7.257 eV per atom (heats of formation).", "Measured: density 5.03 g/cm³ (bcc).", "Measured: density 5.03 g/cm³ (cubic, X-ray density).", "Measured: density 5.04 g/cm³ (bixbyite).", "Measured: formation enthalpy -455.4 kcal/mol (cubic, 298 K).", "Measured: formation enthalpy -1905.3 kJ/mol (298 K).", "Measured: formation enthalpy -1905.3 kJ/mol, or -3.9494 eV/atom (298 K).", "Measured: volume 14.89 Å³/atom (diffraction).", "Measured: volume 14.81 Å³/atom (diffraction).", "Measured: volume 14.90 Å³/atom (295 K, diffraction)."], "notes_on_the_results": {"notes": ["Through its 6 O, each Y shares edges with 6 Y, and corners with 6 Y (Y–O–Y 124 to 126°).", "Only estimates put some other structures of this formula higher, so one may still be lower. They rest partly on a stored DFT result in ABINIT's r²SCAN, shifted by a fit to the scale of our DFT code's r²SCAN, and partly on structures that a learned potential relaxed, and DFT didn't. The nearest are in space groups C2/m, P2_1/m and R-3c, and are estimated to lie about 35, 45 and 50 meV per atom higher.", "The relaxed crystal is itself among the listed phases, one from the Materials Project, and the Materials Project or the COD lists a sample in its space group.", "No moments survive from a start with parallel spins.", "The band gap is indirect, from a point near k = (0.53, 0, 0) to Γ. The least direct gap lies at Γ. Here k is in the reciprocal axes of the conventional cell."]}, "run_times": {"relaxation_and_ground_state": ["The learned potential PET-MAD, first guess at the structure, which DFT may not use (40 atoms): 13 s on 4 vCPUs (AMD EPYC).", "Our DFT code, r²SCAN single point, 2 runs (40 atoms): 15 s (3×3×3 k-mesh, spin-polarised) and 24 s (4×4×4 k-mesh) on 4 vCPUs.", "Our DFT code, r²SCAN relaxation (40 atoms, 3×3×3 k-mesh, 5 steps): 20 s on 4 vCPUs (AMD EPYC 9R45).", "Our DFT code, r²SCAN single point with band energies, 2 runs (40 atoms, 3×3×3 k-mesh): 10 s (bands at 12 k-points) and 25 s (bands at 26 k-points) on 4 vCPUs (AMD EPYC).", "Together these used 7.1 vCPU-minutes."]}}